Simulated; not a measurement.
{"formula": "MnRhAs", "space_group": "P-62m", "property": "magnetic moments under pressure", "method": {"name": "r²SCAN, from cells of slightly less and more volume with the shape and atoms relaxed, at 0 K", "program": "dft", "known_error": "In our tests of r²SCAN on three strongly magnetic metals, the net moment's fall with pressure was within 12% of the measured one in two of them, but three times too small in YFe₂, and in 29 crystals whose d ln m/d ln V was 1 or more, another meta-GGA found no magnetic order in half, and typically differed by a factor of two in the rest."}, "notes": ["r²SCAN can give V, Cr or Mn moments that are too large, or that the real metal lacks, and may then make it far too soft. In one test, on ten metals in which a third or more of the atoms were of those elements and had at least 1 μB, three bulk moduli were 24 to 43% below the measured ones, and the rest within 18%.", "The remaining notes are on the crystal's structure and ground state.", "r²SCAN can give a metal moments that are too large, or that the real one lacks, and can choose the wrong order.", "r²SCAN's large moments on Mn made several metals' volumes over 5% too large in our tests."], "values": {"log_moment_slope_with_log_volume": 0.5, "hydrostatic_bulk_modulus_GPa": 146}, "measured": ["Measured: bulk modulus 117.2 GPa (high-pressure X-ray diffraction)."], "structure": {"cell": {"a": 6.473, "c": 3.723}, "sites": [["Mn", "3f", 0.4104, 0, 0], ["Rh", "3g", 0.7466, 0, 0.5], ["As", "1a", 0, 0, 0], ["As", "2d", "1/3", "2/3", 0.5]], "relaxed_in": "r²SCAN", "starting_structure": "a measured one from the Crystallography Open Database"}, "ground_state": {"method": "r²SCAN", "program": "dft", "energy_above_hull_meV_per_atom": 0, "magnetic_order": "antiferromagnetic"}, "notes_on_the_results": {"notes": ["With 2% less and more volume (steps of 0.02 in ln V), and the shape and atoms relaxed, in the same magnetic order, the pressure changes by +3.05 and −2.77 GPa, which is a bulk modulus of 146 GPa. Each 1% of volume changes a by 0.29% and c by 0.41%.", "The integral of the spin density's size, which is 1.45 μB per atom, changes by −1.01% when squeezed and by +0.97% when stretched, so d ln m/d ln V is 0.50."]}, "run_times": {"this_property": ["r²SCAN relaxation in a fixed cell, 5 runs (18 atoms, 448 k-points, spin-polarised): from 48 s (2 steps) to 78 s (3 steps) on 16 vCPUs (AMD EPYC), summing to 4.9 min."]}}